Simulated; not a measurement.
{"reaction": "Hf(NHtBu)4 → Hf(NHtBu)3 + NHtBu", "what": "Loss of NHtBu from tetrakis(tert-butylamido)hafnium as a radical, in the gas", "ligands": {"NHtBu": "tert-butylamido"}, "about": "Each species is calculated as one uncharged molecule in vacuum, in its lowest form found, whatever its form in a real solid, liquid or vapour. Molecules are chosen to fill series, and some have never been made.", "series": ["Loss of NHtBu from M(NHtBu)4 as a radical, in the gas", "Loss of X from HfX4 as a radical, in the gas", "Loss of NHtBu from Hf(NHtBu)Z3 as a radical, in the gas"], "method": {"program": "The DFT code, in Gaussian basis sets, with all electrons and scalar relativity (X2C).", "structures": "Shapes, conformers and spins were searched with the learned potential OrbMol-v2. The lowest few of each spin were then relaxed in PBE0-D3(BJ), which also gave the harmonic vibrations. That used x2c-TZVPPall on C and H, and the energies' basis on other atoms.", "energies": "Single points on those structures, each with a search for lower electronic states, in x2c-TZVPPall (quadruple zeta from K on) with added diffuse functions, and with no counterpoise correction. Open shells are unrestricted, and so is a singlet where that lowers it. Each species has the spin that is lowest in ωB97M-V, which is the main method. ωB97M(2) is a double hybrid. Its second-order term can fail badly for a partly filled d shell, above all in the first row.", "thermal_terms": "An ideal gas at 1 bar, of rigid rotors with PBE0-D3(BJ)'s unscaled harmonic vibrations. The entropy of modes under about 100 cm⁻¹ is damped by Grimme's formula. Only one conformer counts, so entropies and free energies of floppy molecules are rough. All the methods share these terms, and the spin–orbit shift.", "charges_and_bond_orders": "Intrinsic charges and spin populations come from the DFT code's own form of intrinsic atomic orbitals, and bond orders are Wiberg–Mayer indices in similar orbitals.", "spin_orbit_coupling": "Its shift is that of self-consistent two-component PBE0, in a triple-zeta basis with spin–orbit core potentials on heavy atoms. A light degenerate radical has its first-order lowering instead, and a free F, Cl or Br atom has its hydride's shift plus that lowering (an atom's from the DFT code's built-in PBE atom)."}, "check_against_measurements": "This reaction counts as unchecked, as the check had too few cases like it. On 30 measured transition metals' bond enthalpies (nearly all to F, Cl or methyl, and none of them to Zr or Hf), ωB97M-V is off by a mean of 18 kJ/mol (4.8%), and passes the marks that were set beforehand.", "check_of_the_search": "Of 139 random reactions that were searched again, with 2.5 times the effort and other random starts, 0 of 263 species and 2 of 32 saddles came out over 4 kJ/mol lower. The largest fall in a barrier was 41 kJ/mol (13%). The reaction enthalpies moved by a mean of 0.1 kJ/mol (0.04%). That leaves out 1 whose repeat hadn't ended.", "products_less_reactants": {"enthalpy_at_298_K_kJ_per_mol": {"ωB97M-V": 423.7, "PBE0-D3(BJ)": 400.4, "r²SCAN-D4": 387.3, "ωB97M(2)": 422.2}, "agreement": "The 4 values agree on its sign. They span 36 kJ/mol, or 9% of ωB97M-V's.", "its_parts_kJ_per_mol": {"ωB97M-V electronic energy": 431.6, "spin–orbit shift": 0.2, "PBE0-D3(BJ) zero-point energy": -7.8, "heating to 298 K": -0.3}, "PBE0-D3(BJ)_entropy_at_298_K_J_per_mol_K": 203, "ωB97M-V_Gibbs_energy_at_1_bar_kJ_per_mol": {"298 K": 363, "500 K": 319, "700 K": 275}, "D3(BJ)_dispersion's_part_of_PBE0's_value_kJ_per_mol": 32.5}, "the_broken_bond_in_PBE0-D3(BJ)": {"ligand": "NHtBu", "distances_Å": {"Hf–N": 2.042}, "bond_order": 0.98, "relaxed_force_constant_N_per_m": 288, "ligand's_intrinsic_charge_e": -0.35, "ligand's_Bader_charge_e": -0.62, "electronic_energy_to_part_the_unrelaxed_fragments_kJ_per_mol": 441, "their_relaxation_afterwards_kJ_per_mol": {"the rest": -31, "the ligand": -3}}, "ceilings_on_the_rate": {"method": "A rough ceiling, as no path was searched: the equilibrium constant, times the rate at which the two products would rejoin if every collision of hard spheres 5 Å across did so, and at most kT/h. A barrier to rejoining, a change of spin or the need to line up makes the real rate lower, perhaps by powers of ten. It's the forward rate alone, in the high-pressure limit, so a small molecule at a reactor's pressure can be far slower, and a surface far faster. The rates aren't checked against measurements, and an error of 10 kJ/mol changes one 8-fold at 300 °C. The methods share their entropies, whose error can be tenfold too, and isn't in the spread.", "200 °C": {"log10_of_the_rate_per_s": {"ωB97M-V": -26.2, "PBE0-D3(BJ)": -23.6, "r²SCAN-D4": -22.2, "ωB97M(2)": -26.0}, "spread_across_methods_in_powers_of_ten": 4.0, "in_ωB97M-V": {"set_by": "the products' parting", "ΔH_kJ_per_mol": 422, "log10_of_the_prefactor_of_exp(−ΔH/RT)_per_s": 20.4}}, "300 °C": {"log10_of_the_rate_per_s": {"ωB97M-V": -18.0, "PBE0-D3(BJ)": -15.8, "r²SCAN-D4": -14.7, "ωB97M(2)": -17.8}, "spread_across_methods_in_powers_of_ten": 3.3, "in_ωB97M-V": {"set_by": "the products' parting", "ΔH_kJ_per_mol": 420, "log10_of_the_prefactor_of_exp(−ΔH/RT)_per_s": 20.3}}, "400 °C": {"log10_of_the_rate_per_s": {"ωB97M-V": -12.2, "PBE0-D3(BJ)": -10.4, "r²SCAN-D4": -9.4, "ωB97M(2)": -12.1}, "spread_across_methods_in_powers_of_ten": 2.8, "in_ωB97M-V": {"set_by": "the products' parting", "ΔH_kJ_per_mol": 419, "log10_of_the_prefactor_of_exp(−ΔH/RT)_per_s": 20.3}}}, "species": [{"species": "Hf(NHtBu)4", "name": "tetrakis(tert-butylamido)hafnium", "formula": "C16H40HfN4", "spin": "singlet", "starts_relaxed": {"by the learned potential": 48, "by DFT, until clearly higher": 2}, "in_PBE0-D3(BJ)": {"bonds_to_the_centre": [{"ligand": "NHtBu", "count": 4, "distances_Å": {"Hf–N": 2.042}, "bond_order": 0.98, "relaxed_force_constant_N_per_m": 288, "ligand's_intrinsic_charge_e": -0.35}], "angles_degrees": {"N–Hf–N": [108, 113]}, "centre's_charge_e": {"intrinsic": 1.39, "Bader": 2.5}, "dipole_moment_D": 0.0, "highest_filled_level_eV": -6.05, "orbital_gap_eV": 5.69, "zero_point_energy_kJ_per_mol": 1441.9, "entropy_at_298_K_J_per_mol_K": 782, "strongest_harmonic_infrared_bands_[cm⁻¹,km/mol]": [[1005, 196], [1252, 644], [3035, 234], [3113, 214], [3126, 449]], "atoms_Å": "Hf 0.000 0.000 0.000; C 0.217 4.149 -0.411; C -0.631 3.010 -0.978; C 0.011 2.494 -2.261; C -2.034 3.529 -1.288; N -0.713 1.913 -0.022; H -0.207 4.509 0.529; H 0.269 4.992 -1.104; H 1.233 3.804 -0.212; H -0.600 1.711 -2.716; H 0.123 3.298 -2.990; H 1.002 2.079 -2.060; H -2.007 4.346 -2.012; H -2.514 3.902 -0.378; H -2.654 2.726 -1.691; H -1.187 2.230 0.817; C -2.343 -3.022 -1.680; C -0.952 -2.428 -1.903; C 0.064 -3.195 -1.064; C -0.582 -2.547 -3.381; N -0.927 -1.027 -1.501; H -2.612 -2.973 -0.623; H -2.388 -4.066 -2.000; H -3.092 -2.462 -2.245; H 1.076 -2.824 -1.241; H 0.048 -4.258 -1.312; H -0.156 -3.093 0.002; H 0.409 -2.124 -3.557; H -0.580 -3.589 -3.709; H -1.297 -2.000 -4.000; H -1.561 -0.495 -2.088; C 2.713 1.285 1.533; C 3.173 0.516 0.300; C 3.843 1.482 -0.677; C 4.175 -0.559 0.717; N 2.013 -0.110 -0.322; H 1.964 2.035 1.267; H 3.552 1.798 2.006; H 2.273 0.610 2.272; H 3.150 2.275 -0.964; H 4.149 0.956 -1.585; H 4.732 1.942 -0.238; H 4.515 -1.125 -0.154; H 3.710 -1.259 1.413; H 5.054 -0.120 1.197; H 2.312 -0.669 -1.114; C -2.785 -0.585 1.796; C -1.587 -1.100 2.585; C -1.715 -2.612 2.767; C -1.554 -0.425 3.955; N -0.370 -0.778 1.851; H -2.809 -1.022 0.795; H -2.746 0.502 1.693; H -3.720 -0.840 2.299; H -1.771 -3.110 1.797; H -0.846 -3.008 3.299; H -2.609 -2.872 3.340; H -0.698 -0.780 4.536; H -2.460 -0.639 4.527; H -1.459 0.656 3.842; H 0.439 -1.070 2.389"}}, {"species": "Hf(NHtBu)3", "name": "tris(tert-butylamido)hafnium", "formula": "C12H30HfN3", "spin": "doublet", "⟨S²⟩_in_ωB97M-V": 0.752, "starts_relaxed": {"by the learned potential": 48, "by DFT, until clearly higher": 1}, "in_PBE0-D3(BJ)": {"bonds_to_the_centre": [{"ligand": "NHtBu", "count": 3, "distances_Å": {"Hf–N": 2.022}, "bond_order": 1.08, "relaxed_force_constant_N_per_m": 301, "ligand's_intrinsic_charge_e": -0.32}], "angles_degrees": {"N–Hf–N": [120]}, "centre's_charge_e": {"intrinsic": 0.96, "Bader": 1.88}, "centre's_intrinsic_spin_population": 1.04, "dipole_moment_D": 0.0, "highest_filled_level_eV": -3.89, "orbital_gap_eV": 2.98, "zero_point_energy_kJ_per_mol": 1082.2, "entropy_at_298_K_J_per_mol_K": 654, "strongest_harmonic_infrared_bands_[cm⁻¹,km/mol]": [[1255, 487], [1390, 166], [3039, 139], [3114, 130], [3127, 300]], "atoms_Å": "Hf 0.000 0.000 0.000; C 1.031 -1.341 -3.869; C 1.610 -1.361 -2.455; C 2.404 -2.649 -2.243; C 2.532 -0.163 -2.269; N 0.535 -1.274 -1.477; H 0.356 -2.187 -4.017; H 0.464 -0.423 -4.032; H 1.821 -1.405 -4.622; H 3.219 -2.737 -2.966; H 1.755 -3.520 -2.359; H 2.824 -2.672 -1.236; H 3.354 -0.190 -2.985; H 1.984 0.772 -2.425; H 2.964 -0.162 -1.264; H -0.089 -2.069 -1.590; C 0.957 4.075 0.538; C 1.072 2.759 1.306; C -0.146 2.590 2.204; C 2.336 2.776 2.164; N 1.120 1.643 0.373; H 0.919 4.930 1.218; H 0.055 4.075 -0.077; H 1.817 4.208 -0.123; H -0.218 3.409 2.921; H -1.064 2.585 1.609; H -0.080 1.656 2.770; H 2.428 1.841 2.720; H 2.324 3.607 2.874; H 3.224 2.883 1.535; H 1.930 1.742 -0.231; C -2.675 -2.083 2.514; C -2.682 -1.398 1.148; C -2.385 -2.427 0.065; C -4.055 -0.776 0.893; N -1.654 -0.368 1.104; H -3.439 -2.862 2.572; H -2.873 -1.357 3.306; H -1.700 -2.533 2.705; H -1.410 -2.892 0.234; H -3.136 -3.219 0.064; H -2.393 -1.959 -0.923; H -4.845 -1.531 0.922; H -4.072 -0.286 -0.082; H -4.280 -0.024 1.654; H -1.842 0.327 1.821"}}, {"species": "NHtBu", "name": "tert-butylaminyl radical", "formula": "C4H10N", "smiles": "CC(C)(C)[NH]", "spin": "doublet", "⟨S²⟩_in_ωB97M-V": 0.754}], "run_times": ["search over shapes, conformers and spins, with the learned potential OrbMol-v2, 3 runs (15 to 61 atoms): 44 to 1,754 s each on 4 vCPUs (AMD EPYC).", "PBE0-D3(BJ) relaxations and vibrations, in the DFT code (61 atoms): 895 s on 32 vCPUs (AMD EPYC).", "single points in four functionals, with PBE0's charges and bond orders, in the DFT code (61 atoms): 394 s on 32 vCPUs (AMD EPYC).", "PBE0-D3(BJ) relaxations and vibrations, in the DFT code (46 atoms): 5,523 s on 16 vCPUs (AMD EPYC).", "single points in four functionals, with PBE0's charges and bond orders, in the DFT code (46 atoms): 616 s on 16 vCPUs (AMD EPYC).", "PBE0-D3(BJ) relaxations and vibrations, in the DFT code (15 atoms): 48 s on 4 vCPUs (AMD EPYC).", "single points in four functionals, with PBE0's charges and bond orders, in the DFT code (15 atoms): 65 s on 4 vCPUs (AMD EPYC).", "PBE0 single points without and with spin–orbit coupling, in the DFT code (61 atoms): 47 s on 32 vCPUs (AMD EPYC).", "PBE0 single points without and with spin–orbit coupling, in the DFT code (46 atoms): 380 s on 16 vCPUs (AMD EPYC).", "PBE0 single points without and with spin–orbit coupling, in the DFT code (15 atoms): 109 s on 4 vCPUs (AMD EPYC).", "PBE0-D3(BJ) single points of the two unrelaxed fragments, in the DFT code (46 atoms): 32 s on 16 vCPUs (AMD EPYC)."]}